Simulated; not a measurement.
{"material": "amorphous SiO₂/largely crystalline HfO₂ with an oxide layer of 75% Y and 25% Gd", "family": "dipole layers between amorphous silica and largely crystalline hafnia", "design": {"dopant": "Y", "codopant": "Gd", "share": 25}, "added_cations_1e14_per_cm2": {"Gd": 1.81, "Y": 5.44}, "method": "Learned potentials made this structure. NEP89 quenched the two films, and PET-MAD relaxed them, and then, with every mass set to 25 u, melted the middle of the stack at 5000 K, held it at 3200 K for 4.5 ps, cooled it to 1400 K in 9 ps and then to 100 K, and relaxed it. r²SCAN in VASP at 420 eV (PAW, Γ point, dipole correction) then relaxed it for up to 12 steps, towards 0.12 eV/Å. Atoms tagged 0 stayed where the potentials put them, and those tagged 2 moved as one body. A threshold shift is the vacuum step of a blank, which is the same stack with a layer of HfO₂, less this stack's. The learned potential is poor for open 4f shells, so it melted Y in place of Gd, and only the DFT relaxation tells the two apart. There Gd is trivalent, with its 4f electrons held in the core, so their levels are left out of the gap. Our DFT code has no PAW file of Eu, Gd or Yb with 4f in the core, so VASP calculated these cells. The undoped ones are our DFT code's.", "check_against_measurements": "This method missed its check: for six elements, differences between mean shifts were 0.32 V off, where 0.25 was allowed and predicting no change gives 0.44. That supports a large change's direction, and not its size. The other quantities are unchecked. Measured with Gd alone, in other stacks: about −0.35 V from a cap of unknown dose, though +0.11 V without the gate's silicon overlayer (Caraveo-Frescas et al., Applied Physics Letters, 2012). Measured with Y alone, in other stacks: −0.14 V for 0.1 nm of its oxide, and −0.22 V for 0.7 nm (Zheng et al., IEEE Transactions on Electron Devices, 2022).", "limits": "There is no silicon channel, gate metal or fixed charge, and the layer was put at the interface by hand. The potentials have no explicit long-range electrostatics. PET-MAD's energies favour large dipoles more than r²SCAN's do, so it probably exaggerates differences between layers. The slab's free faces can set its gap. The melt's height is fixed by an assumed volume for each oxide, which the added thickness mostly repeats.", "note": "This is one small glass. Its step scatters from glass to glass by 0.6 to 1.2 V, depending on the layer, so only the mean of many is a prediction. A state's shares are of its weight inside VASP's PAW spheres, and another division would give other shares.", "zero_of_the_shifts": "The blank only adds HfO₂ to HfO₂, which should shift nothing, yet its vacuum step lies 0.26 ± 0.05 V from that of the stack with no layer, for an unknown cause. So the zero of these shifts is unsure by about that much, and those from the blank were mostly more negative than the measured ones.", "threshold_shift_of_all_cells_V": {"mean": -0.417, "standard_error": 0.066, "cells": 128, "mean_from_the_stack_with_no_layer": -0.152}, "r2SCAN": {"vacuum_step_hafnia_less_silica_eV": -1.254, "slab_gap_eV": 4.274, "highest_filled_state_shares": {"O": 0.9, "Si": 0.0, "Hf": 0.05, "Y": 0.02, "Gd": 0.02}, "lowest_empty_state_shares": {"O": 0.2, "Si": 0.01, "Hf": 0.6, "Y": 0.17, "Gd": 0.02}, "threshold_shift_V": -0.354, "largest_force_left_eV_per_angstrom": 0.205, "dopants": {"Gd": {"effective_coordination_number": 4.72, "oxygen_bond_angstrom": 2.223, "share_of_its_oxygens_on_Si": 0.7, "share_of_its_oxygens_on_Hf": 0.5}, "Y": {"effective_coordination_number": 5.02, "oxygen_bond_angstrom": 2.242, "share_of_its_oxygens_on_Si": 0.36, "share_of_its_oxygens_on_Hf": 0.68}}, "Si_O_Si_bridges": 41, "oxygens_on_one_Si": 14, "O_O_bonds": 0}, "structure_from_the_learned_potentials": {"cell_angstrom": [10.5, 10.5, 29.0], "elements": "O O O Si O Si O Si O O O Si Si O Si O Si O O Si O O O Si Si O O O Si Si O Si O Si O Si O Si O Si O O Si O Si O O O O Si O O O O O O O O O O Si O Si O Si O O O O O Si O Hf Hf O Hf O O O O O O Hf O Hf Hf O Hf O Hf O O O O O Hf Hf Hf O O Hf O Hf O O O O Hf Hf O O O Hf O O O Hf O O Hf O O O Hf O O O O O O Hf O Hf O O O Hf O O Hf O O Hf O O Y Y O O Gd O O O Y O Y O Y O O Y Gd O O", "tags": "11101001101000111110100100000011100101010110010010110101001111001000111022211212212212111122111211121212112121212212112221222121211121221212122111111111111111111111", "positions_angstrom": [[2.545, 5.868, 9.996], [4.68, 2.668, 13.536], [4.639, 0.296, 9.775], [3.048, 6.274, 8.439], [6.786, 5.508, 12.043], [3.704, 4.766, 5.974], [3.866, 1.414, 7.484], [2.418, 9.292, 11.612], [8.291, 7.434, 10.904], [5.513, 8.206, 5.359], [6.256, 8.076, 12.469], [8.765, 9.824, 6.292], [5.03, 0.634, 8.301], [2.208, 0.648, 5.535], [1.005, 9.606, 14.206], [8.478, 3.904, 12.611], [5.725, 7.73, 8.844], [5.79, 6.764, 10.15], [8.836, 1.83, 9.701], [8.962, 6.721, 6.483], [10.028, 2.366, 17.989], [8.94, 5.704, 7.763], [10.147, 10.12, 5.447], [0.603, 6.626, 14.123], [7.987, 1.631, 8.278], [7.657, 6.452, 5.512], [0.04, 3.918, 8.92], [5.44, 9.821, 7.41], [5.764, 9.775, 5.803], [8.961, 4.293, 8.559], [2.954, 7.721, 11.82], [6.779, 6.994, 11.366], [0.753, 1.182, 9.257], [3.611, 1.467, 5.884], [2.461, 5.691, 5.371], [2.566, 6.16, 11.611], [8.666, 0.412, 7.482], [7.446, 4.037, 11.345], [1.766, 6.825, 7.618], [0.674, 10.062, 9.121], [6.324, 6.992, 7.557], [8.118, 4.518, 9.945], [3.691, 4.004, 13.662], [6.371, 1.542, 8.351], [6.106, 6.777, 5.951], [6.909, 8.87, 9.301], [8.414, 3.063, 7.629], [5.112, 5.533, 5.548], [1.766, 9.389, 10.113], [1.471, 6.856, 6.009], [3.501, 10.328, 12.094], [9.685, 9.413, 9.57], [4.819, 0.511, 5.207], [1.147, 6.077, 12.6], [8.879, 8.308, 6.888], [6.333, 2.944, 11.221], [3.632, 4.993, 7.594], [3.628, 3.132, 5.561], [0.08, 0.244, 14.897], [0.324, 2.789, 11.328], [8.281, 8.959, 10.25], [3.415, 4.918, 12.294], [1.202, 9.896, 5.954], [1.726, 8.403, 5.474], [7.118, 9.438, 12.961], [1.096, 9.805, 7.558], [4.09, 7.516, 8.637], [7.354, 10.024, 5.475], [7.93, 8.836, 14.209], [2.25, 3.356, 14.159], [10.41, 2.446, 9.828], [10.402, 6.494, 5.741], [4.116, 9.33, 23.359], [9.373, 9.326, 23.371], [5.263, 0.578, 23.793], [2.884, 9.221, 19.665], [1.829, 4.009, 20.024], [0.336, 2.326, 21.974], [2.124, 8.847, 17.821], [5.588, 5.829, 21.974], [5.259, 4.08, 23.788], [1.613, 7.604, 20.107], [4.112, 5.827, 23.358], [8.119, 2.326, 21.788], [8.454, 9.319, 19.544], [1.454, 0.578, 22.256], [6.738, 4.259, 20.178], [3.59, 9.652, 16.577], [7.464, 2.678, 18.247], [8.145, 5.767, 19.644], [0.339, 9.327, 21.976], [8.114, 5.829, 21.787], [2.033, 0.541, 20.042], [9.582, 9.333, 17.718], [4.116, 5.111, 18.402], [1.449, 7.576, 22.252], [5.758, 3.959, 18.42], [2.743, 2.163, 19.082], [4.16, 7.474, 19.732], [2.823, 0.582, 23.731], [5.946, 1.92, 15.045], [0.016, 7.572, 23.786], [2.828, 5.926, 19.72], [5.258, 7.578, 23.789], [1.962, 3.294, 17.484], [7.108, 0.593, 20.012], [8.077, 0.578, 23.749], [5.705, 7.756, 18.428], [4.113, 2.327, 23.361], [2.831, 0.93, 17.39], [2.862, 5.824, 21.769], [7.7, 1.277, 16.029], [1.45, 4.076, 22.253], [2.868, 9.338, 21.771], [9.474, 4.136, 19.943], [5.594, 9.33, 21.979], [8.72, 2.087, 19.791], [5.343, 2.818, 16.721], [2.819, 4.079, 23.727], [9.371, 2.323, 23.37], [0.334, 5.824, 21.97], [9.386, 7.364, 19.476], [8.073, 7.578, 23.744], [6.704, 4.078, 22.27], [0.016, 4.074, 23.788], [1.585, 5.861, 18.093], [2.866, 2.325, 21.77], [5.157, 0.273, 15.964], [2.82, 7.58, 23.721], [7.267, 3.704, 15.172], [8.7, 3.104, 16.5], [4.542, 9.711, 18.591], [9.368, 5.824, 23.37], [6.942, 7.609, 20.124], [8.073, 4.077, 23.744], [8.123, 9.335, 21.788], [0.363, 4.196, 18.425], [0.02, 0.575, 23.791], [10.183, 2.978, 15.203], [6.708, 0.579, 22.273], [7.043, 9.234, 17.95], [5.593, 2.328, 21.98], [6.703, 7.579, 22.271], [0.258, 8.177, 14.561], [1.627, 6.205, 15.264], [7.624, 5.438, 14.081], [3.353, 5.774, 16.375], [7.909, 9.885, 11.564], [4.469, 7.711, 16.728], [5.094, 1.188, 11.658], [6.328, 0.321, 13.367], [9.295, 4.973, 17.396], [1.116, 9.528, 12.611], [5.992, 0.835, 18.069], [6.69, 5.904, 18.109], [1.538, 1.919, 15.805], [9.637, 0.388, 19.932], [0.14, 3.813, 13.137], [2.425, 9.831, 14.971], [4.423, 4.971, 14.73], [0.357, 7.661, 17.907], [8.733, 9.91, 15.86], [9.718, 5.79, 14.181], [4.67, 2.386, 19.231]]}, "structure_after_r2SCAN": {"cell_angstrom": [10.5, 10.5, 29.0], "elements": "O O O Si O Si O Si O O O Si Si O Si O Si O O Si O O O Si Si O O O Si Si O Si O Si O Si O Si O Si O O Si O Si O O O O Si O O O O O O O O O O Si O Si O Si O O O O O Si O Hf Hf O Hf O O O O O O Hf O Hf Hf O Hf O Hf O O O O O Hf Hf Hf O O Hf O Hf O O O O Hf Hf O O O Hf O O O Hf O O Hf O O O Hf O O O O O O Hf O Hf O O O Hf O O Hf O O Hf O O Y Y O O Gd O O O Y O Y O Y O O Y Gd O O", "tags": "11101001101000111110100100000011100101010110010010110101001111001000111022211212212212111122111211121212112121212212112221222121211121221212122111111111111111111111", "positions_angstrom": [[2.551, 5.83, 9.97], [4.816, 2.542, 13.448], [4.614, 0.196, 9.739], [3.048, 6.274, 8.439], [6.839, 5.437, 12.047], [3.704, 4.766, 5.974], [3.866, 1.414, 7.484], [2.472, 9.214, 11.554], [8.319, 7.316, 10.823], [5.513, 8.206, 5.359], [6.21, 8.039, 12.264], [8.765, 9.824, 6.292], [5.03, 0.634, 8.301], [2.208, 0.648, 5.535], [1.083, 9.473, 14.119], [8.585, 3.869, 12.576], [5.719, 7.672, 8.856], [5.817, 6.594, 10.075], [8.851, 1.822, 9.693], [8.962, 6.721, 6.483], [10.248, 2.038, 17.715], [8.94, 5.704, 7.763], [10.147, 10.12, 5.447], [0.664, 6.545, 14.081], [7.987, 1.631, 8.278], [7.657, 6.452, 5.512], [0.04, 3.918, 8.92], [5.44, 9.821, 7.41], [5.764, 9.775, 5.803], [8.961, 4.293, 8.559], [3.086, 7.672, 11.752], [6.802, 6.876, 11.285], [0.757, 1.14, 9.253], [3.611, 1.467, 5.884], [2.461, 5.691, 5.371], [2.669, 6.114, 11.572], [8.666, 0.412, 7.482], [7.518, 3.98, 11.347], [1.766, 6.825, 7.618], [0.697, 10.021, 9.114], [6.324, 6.992, 7.557], [8.129, 4.506, 9.941], [3.896, 3.92, 13.545], [6.371, 1.542, 8.351], [6.106, 6.777, 5.951], [6.897, 8.8, 9.322], [8.414, 3.063, 7.629], [5.112, 5.533, 5.548], [1.817, 9.336, 10.065], [1.471, 6.856, 6.009], [3.445, 10.329, 12.12], [9.722, 9.331, 9.518], [4.819, 0.511, 5.207], [1.265, 6.041, 12.588], [8.879, 8.308, 6.888], [6.416, 2.875, 11.222], [3.632, 4.993, 7.594], [3.628, 3.132, 5.561], [0.179, 0.14, 14.753], [0.408, 2.734, 11.291], [8.329, 8.848, 10.189], [3.534, 4.862, 12.211], [1.202, 9.896, 5.954], [1.726, 8.403, 5.474], [7.176, 9.26, 12.837], [1.096, 9.805, 7.558], [4.09, 7.516, 8.637], [7.354, 10.024, 5.475], [7.962, 8.508, 14.023], [2.464, 3.368, 14.14], [10.433, 2.425, 9.802], [10.402, 6.494, 5.741], [4.455, 8.939, 23.024], [9.712, 8.934, 23.036], [5.602, 0.186, 23.458], [3.135, 8.818, 19.337], [2.119, 3.646, 19.767], [0.676, 1.934, 21.64], [2.429, 8.38, 17.479], [5.928, 5.438, 21.639], [5.598, 3.689, 23.454], [1.936, 7.22, 19.832], [4.451, 5.436, 23.024], [8.458, 1.934, 21.453], [8.806, 8.929, 19.223], [1.793, 0.186, 21.922], [7.029, 3.937, 19.849], [3.856, 9.37, 16.315], [7.686, 2.346, 17.985], [8.466, 5.395, 19.261], [0.679, 8.936, 21.641], [8.453, 5.438, 21.453], [2.318, 0.136, 19.759], [9.916, 8.992, 17.452], [4.356, 4.783, 18.072], [1.788, 7.185, 21.918], [6.001, 3.649, 18.134], [3.03, 1.806, 18.906], [4.445, 7.106, 19.386], [3.162, 0.191, 23.397], [6.17, 1.697, 14.852], [0.355, 7.181, 23.452], [3.104, 5.576, 19.428], [5.598, 7.187, 23.455], [2.201, 2.888, 17.336], [7.411, 0.217, 19.71], [8.416, 0.187, 23.415], [6.003, 7.448, 18.134], [4.453, 1.936, 23.026], [3.137, 0.576, 17.196], [3.201, 5.433, 21.435], [7.926, 1.059, 15.75], [1.789, 3.684, 21.919], [3.207, 8.947, 21.436], [9.764, 3.735, 19.716], [5.933, 8.939, 21.645], [8.99, 1.712, 19.48], [5.508, 2.505, 16.504], [3.158, 3.688, 23.392], [9.71, 1.932, 23.036], [0.673, 5.433, 21.636], [9.694, 6.979, 19.061], [8.413, 7.187, 23.41], [7.043, 3.687, 21.935], [0.355, 3.683, 23.454], [1.812, 5.482, 17.862], [3.206, 1.934, 21.436], [5.415, -0.008, 15.73], [3.159, 7.188, 23.387], [7.448, 3.518, 15.085], [8.922, 2.817, 16.291], [4.816, 9.343, 18.31], [9.707, 5.432, 23.035], [7.264, 7.244, 19.783], [8.412, 3.686, 23.409], [8.462, 8.944, 21.454], [0.63, 3.831, 18.226], [0.359, 0.183, 23.456], [10.449, 2.827, 15.057], [7.048, 0.188, 21.939], [7.361, 8.919, 17.627], [5.932, 1.936, 21.646], [7.043, 7.187, 21.936], [0.279, 8.085, 14.576], [1.699, 6.212, 15.261], [7.649, 5.335, 14.1], [3.569, 5.612, 16.156], [8.029, 9.768, 11.513], [4.808, 7.442, 16.412], [5.152, 1.084, 11.589], [6.438, 0.162, 13.259], [9.504, 4.683, 17.303], [1.134, 9.274, 12.534], [6.206, 0.523, 17.845], [6.93, 5.58, 17.763], [1.787, 1.653, 15.623], [9.926, 0.027, 19.626], [0.257, 3.744, 13.091], [2.53, 9.662, 14.83], [4.74, 4.908, 14.525], [0.595, 7.235, 17.322], [8.832, 9.589, 15.697], [9.798, 5.697, 14.183], [4.943, 2.087, 18.999]]}, "run_times": ["melt and quench of 2 cells with the learned potential PET-MAD, 64 runs (164 atoms): 2,762 to 4,802 s each on 4 vCPUs (AMD EPYC, Intel Xeon).", "r²SCAN relaxation in VASP, 128 runs (164 atoms): 996 to 7,577 s each on 16 vCPUs (AMD EPYC, Intel Xeon).", "HSE06 single point in VASP, 4 runs (164 atoms): 1,537 to 2,194 s each on 16 vCPUs (AMD EPYC, Intel Xeon)."]}